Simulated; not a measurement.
{"step": "Ti(NH2)Br4* → TiBr4* + NH2*", "face": "TiN(100)", "about": "Part of a network of reactions for the thermal atomic layer deposition of TiN on itself. The slab was cut from the crystal at rev-vdW-DF2's lattice (a = 4.230 Å), and is 6.4 Å thick, with its lowest 50% of atoms held and N and Ti outermost. In rev-vdW-DF2 it had the lowest surface energy of 6 endings with the film's own formula, of 6 low-index faces that aren't polar, each in its smallest cell. In rev-vdW-DF2's tests of this slab with Cl, CO and an adatom, a finer k-mesh than the energies' moved an energy of adsorption by up to 0.03 eV (1.4%), a wider cell (where the site was the same) by 0.010 eV (0.5%), and more held layers by 0.12 eV (6.2%), where the percentages are of those energies' mean size. Its low work function can bring the program's warning of density in the vacuum, but 7.5 Å more vacuum moved the energies of NH₃, NH₂ and Br by under 0.001 eV (0.1% of their binding). Vibrations are taken on a rigid slab, so by the reduced mass the stretch of a bond to one of its N, other than H's, can be a quarter or more too low.", "method": "Plane-wave PAW DFT in our DFT code. rev-vdW-DF2 made the structures and vibrations, from starts that learned potentials proposed, and r²SCAN+rVV10, optB88-vdW and RPBE are single points on those structures. optB88-vdW is close kin to rev-vdW-DF2, so their agreement shows little, and RPBE has no dispersion, so it binds large fragments too weakly. A star marks what is adsorbed. Each fragment is alone in its cell on a clean face, where a film that grows is crowded and rough. Energies are electronic, with no zero-point energy unless they say so. The slab is Ti48N48, with its lowest 48 atoms held, in a cell of 1.07 nm² by 25 Å, with a dipole correction. Its k-mesh is 2×2 shifted for structures and 3×3 for energies, which are extrapolated from a Gaussian smearing of 0.2 eV. Each energy had a search for lower electronic states. rev-vdW-DF2's also tested for a magnet, and the other methods have spin only where it found one. Wavenumbers are with the slab held still, so by the reduced mass the stretch of a bond to one of its atoms is too low, by up to about half where that atom is much the lighter. Reactants and products are each at their lowest found, and apart, from runs that aren't among those timed here. For a metal complex that any cycle doses, a whole silane, H2, O2, O3 and N2O, that is only among the forms in which it lands from the gas. Atoms count as bonded within 1.22 times the sum of their covalent radii plus 0.1 Å, and hollows of different stacking aren't told apart.", "search": "The learned potential PET-MAD began 18 scans and 40 guesses with the bonds half made, and refined the lowest, which it also tried at 24 other places. Another learned potential climbed from 32 copies of the lowest tops. DFT tried 1 of the lowest paths, and a lower one may exist. Moves between sites and conformers are taken to be faster than the step. One calculator jumped between all these structures, which is the likely cause of any warning on its trajectory's energy.", "known_errors": ["Against 15 barriers of small molecules on Ru, Rh, Ir and NiAl, derived from measurements (three are those of functionals that match molecular beams, one of them RPBE), the mean absolute error was 0.41 eV (46% of the mean size) in rev-vdW-DF2, 0.50 (55%) in r²SCAN+rVV10, 0.35 (39%) in optB88-vdW and 0.16 (18%) in RPBE. On average rev-vdW-DF2 put the 7 from the gas 0.56 eV (77%) too low, the 5 splittings on the surface 0.29 eV (31%) too low and the 3 recombinations 0.28 eV (22%) too high. In rev-vdW-DF2, 29 differences between them of over 0.2 eV (0.87 on average) were 58% off, and 86% had the right sign. So rev-vdW-DF2 missed our pass mark (0.2 eV and 25%, with differences under 50% off and 85% right in sign). RPBE met it. Trends between faces are barely tested. No measured case had a halogen, a precursor or a large ligand, or was on Mo or a silicide.", "In all 26 whole reactions that were checked against tabulated enthalpies (of metal halides, carbonyls and RuO₄), all four methods put the way from the gaseous precursor to the film too far uphill, by a mean 1.6 to 1.9 eV a molecule (47% to 57% of the mean size). Their spread doesn't show this error, and how it's shared among the steps is unknown.", "A random 162 steps were searched again on PET-MAD alone, about three times as hard and from another seed. In rev-vdW-DF2 its top was over 0.1 eV lower (about 14% of a typical barrier) in 24, and that much higher in 11. Only 10 of the lower ones were converged saddles that lead to the products, and those were at most 0.5 eV lower.", "As a test of the program alone, VASP made r²SCAN+rVV10 single points on the same structures for 1099 steps of smaller fragments without spin. Its barriers differed from our DFT code's by a mean 0.004 eV (0.6% of their mean size), and by at most 0.03."], "outcome": "The top is a saddle that was converged on DFT's forces, with a negative curvature along its mode. DFT relaxations from its two sides gave the structures before and after it. Those could stop at 0.05 eV/Å, so either may be a shelf and no true minimum.", "top_above_the_reactants_eV": {"rev-vdW-DF2": 1.1, "r²SCAN+rVV10": 1.2, "optB88-vdW": 1.09, "RPBE": 1.13, "range": "0.11 eV, 10% of their mean size (0.11 eV without RPBE)"}, "reaction_energy_eV": {"rev-vdW-DF2": -0.03, "r²SCAN+rVV10": -0.05, "optB88-vdW": -0.06, "RPBE": -0.02, "range": "0.04 eV, of values near zero (0.03 eV without RPBE)", "signs": "too near zero to tell"}, "rates": {"about": "By transition-state theory, at kT/h over the highest in free energy of the top and the two sides, with no tunnelling, diffusion or count of equivalent paths. Where two fragments meet, a constant is per site, and is to be multiplied by both coverages. The adsorbate's atoms vibrate harmonically on a rigid slab, with imaginary modes and those under 50 cm⁻¹ raised to that, which understates the entropy of what is loosely bound.", "°C": [200, 300, 400], "forward": {"rev-vdW-DF2_zero_point_change_to_the_top_eV": -0.01, "rev-vdW-DF2_prefactor_over_the_top_at_300_°C_per_s": "4.0e+12", "log10_rate_constant_per_s": {"rev-vdW-DF2": [1.0, 3.1, 4.5], "r²SCAN+rVV10": [0.0, 2.2, 3.8], "optB88-vdW": [1.1, 3.1, 4.5], "RPBE": [0.7, 2.8, 4.3], "range": [1.1, 0.9, 0.7], "range_without_RPBE": [1.1, 0.9, 0.7]}}, "backward": {"rev-vdW-DF2_zero_point_change_to_the_top_eV": 0.03, "rev-vdW-DF2_prefactor_over_the_top_at_300_°C_per_s": "1.9e+12", "log10_rate_constant_per_s": {"rev-vdW-DF2": [-0.1, 2.0, 3.5], "r²SCAN+rVV10": [-1.3, 1.1, 2.7], "optB88-vdW": [-0.3, 1.8, 3.4], "RPBE": [-0.3, 1.9, 3.4], "range": [1.2, 0.9, 0.8], "range_without_RPBE": [1.2, 0.9, 0.8]}}}, "in_rev-vdW-DF2": {"apart": {"Ti(NH2)Br4*": "Ti to 1 N and 4 Ti; Br to 1 Ti (×3); N to 1 Ti", "TiBr4*": "Ti to 1 N and 4 Ti; Br to 1 Ti (×4)", "NH2*": "N to 1 Ti"}, "along_the_path": {"before": {"eV_against_the_top_on_the_structures_mesh": -1.12, "parting_Ti1–N6_Å": 2.08, "bonded": "Ti to 1 N and 4 Ti; Br to 1 Ti (×3); N to 1 Ti"}, "top": {"eV_against_the_top_on_the_structures_mesh": 0.0, "parting_Ti1–N6_Å": 2.93, "bonded": "Ti to 1 N and 4 Ti; Br to 1 Ti (×3); N to 2 Ti"}, "after": {"eV_against_the_top_on_the_structures_mesh": -0.13, "parting_Ti1–N6_Å": 3.64, "bonded": "Ti to 1 N and 4 Ti; Br to 1 Ti (×3); N to 2 Ti"}}, "at_the_top": {"bonds_to_the_slab_Å": {"Ti1–N(s)": [2.1], "Ti1–Ti(s)": [3.02, 3.13, 3.18, 3.24], "Br2–Ti(s)": [2.61], "Br4–Ti(s)": [2.64], "Br5–Ti(s)": [2.58], "N6–Ti(s)": [2.13, 2.48]}, "own_bonds_Å": {"Ti1–Br2": 2.58, "Ti1–Br3": 2.47, "Ti1–Br4": 2.54, "Ti1–Br5": 2.58, "N6–H7": 1.02, "N6–H8": 1.03}, "bader_charge_e": -1.19, "bader_charges_e": {"Ti1": 1.64, "Br2": -0.58, "Br3": -0.56, "Br4": -0.57, "Br5": -0.58, "N6": -1.23, "H7": 0.35, "H8": 0.34}, "work_function_eV": {"clean": 3.17, "with_it": 5.03}, "d_band_centre_of_the_bonded_atoms_when_clean_eV": 0.79, "largest_move_of_a_slab_atom_Å": 0.21, "wavenumbers_cm-1": "157i 41 46 52 63 96 110 111 120 128 142 149 159 223 246 250 297 416 561 700 762 1484 3337 3428", "structure_Å": "Ti1 0.00 0.00 2.27; Br2 -0.65 2.48 2.55; Br3 0.97 0.18 4.54; Br4 -2.45 -0.55 2.64; Br5 0.48 -2.51 2.56; N6 2.55 1.38 1.82; H7 1.95 1.98 2.38; H8 3.21 0.92 2.47; Ti(s) 0.27 -2.22 0.00; Ti(s) -0.60 2.04 -0.03; Ti(s) 1.99 0.37 0.03; Ti(s) -2.26 -0.53 0.01; N(s) -0.13 -0.08 0.17; Ti(s) 3.53 2.74 -0.01"}}, "run_times": ["a search for a fragment's poses with the learned potential PET-MAD (104 atoms): 344 s on 16 vCPUs (AMD EPYC).", "a search for a step's saddles with the learned potential PET-MAD (104 atoms): 531 s on 16 vCPUs (AMD EPYC).", "rev-vdW-DF2 search for a saddle and its ends in our DFT code, with the learned potential PET-MAD choosing the steps (104 atoms): 1,074 s on 16 vCPUs (Intel Xeon).", "rev-vdW-DF2 relaxation of a slab in our DFT code (96 atoms): 72 s on 16 vCPUs (Intel Xeon).", "rev-vdW-DF2 single point on a slab in our DFT code, with a search for lower electronic states, 2 runs (96 atoms): 53 to 339 s each on 16 vCPUs (AMD EPYC, Intel Xeon).", "r²SCAN+rVV10 single point on a slab in our DFT code, with a search for lower electronic states, 2 runs (96 to 104 atoms): 141 to 188 s each on 16 vCPUs (AMD EPYC).", "optB88-vdW single point on a slab in our DFT code, with a search for lower electronic states, 2 runs (96 to 104 atoms): 53 to 91 s each on 16 vCPUs (AMD EPYC).", "RPBE single point on a slab in our DFT code, with a search for lower electronic states, 2 runs (96 to 104 atoms): 125 to 237 s each on 16 vCPUs (Intel Xeon).", "searches for saddles and their ends with a learned potential, and not DFT (104 atoms): 17 s on one shared H100.", "rev-vdW-DF2 single point on a slab in our DFT code, with a search for lower electronic states (104 atoms): 283 s on 32 vCPUs (AMD EPYC).", "rev-vdW-DF2 force constants of an adsorbate by finite differences in our DFT code, 2 runs (104 atoms): 941 to 973 s each on 16 vCPUs (AMD EPYC)."]}